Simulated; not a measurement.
{"formula": "MnHfTe4", "space_group": "P2/m", "property": "band gap", "method": {"name": "HSE06, without phonons or spin–orbit coupling", "program": "dft", "known_error": "In our tests HSE06 left no gap in two magnets that are measured to have one of about 1 eV or more."}, "notes": ["The calculation keeps the crystal's symmetry, so it could miss a gap that needs orbitals or charges to order, or atoms to pair.", "The remaining notes are on the crystal's structure and ground state.", "r²SCAN+rVV10 can give a metal moments that are too large, or that the real one lacks, and can choose the wrong order."], "values": {"band_gap_eV": 0.0}, "structure": {"cell": {"a": 6.734, "b": 3.945, "c": 6.532, "beta": 91.16}, "sites": [["Mn", "1a", 0, 0, 0], ["Hf", "1e", 0.5, 0.5, 0], ["Te", "2m", 0.3232, 0, 0.7347], ["Te", "2n", 0.1565, 0.5, 0.2463]], "relaxed_in": "r²SCAN+rVV10", "starting_structure": "a calculated one from the Alexandria database"}, "ground_state": {"method": "r²SCAN+rVV10", "program": "dft", "energy_above_hull_meV_per_atom": 50, "band_gap_eV": 0.0, "band_gap_with_spin_orbit_eV": 0.0, "magnetic_order": "ferromagnetic"}, "notes_on_the_results": {"notes": ["Neither spin has a gap at the Fermi level in HSE06."]}, "run_times": {"this_property": ["HSE06 single point with band energies, 2 runs (6 atoms, 105 k-points, bands at 10 k-points, spin-polarised): 42 to 56 s each on 16 vCPUs (AMD EPYC).", "PBEsol+U single point, 2 runs (6 atoms, 18 k-points, spin-polarised): 6 s each on 4 vCPUs (AMD EPYC).", "PBEsol+U search for the lowest filling of the orbitals (6 atoms, 18 k-points, spin-polarised, light settings): 5 s on 4 vCPUs (AMD EPYC).", "Together these used 27 vCPU-minutes."]}}